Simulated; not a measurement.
{"material": "amorphous B₀.₆Y₀.₄O₁.₅ on 4H-SiC", "family": "amorphous insulators on GaN and silicon carbide", "design": {"channel": "4H-SiC", "host": "B", "guest": "Y", "share": 0.4, "nitrogen": 0}, "what": "one periodic stack of amorphous B₀.₆Y₀.₄O₁.₅ and 4H-SiC(0001), with two interfaces", "formula": "Y17B25C120H24O75Si120", "method": "Quenched from the melt with the learned potential PET-MAD, and partly relaxed in r²SCAN with the channel's inner planes held. The barriers use this stack's line-up, HSE06 edges for the channel, and dielectric-dependent PBE0 edges for the vibrating glass. The channel is two mirrored halves, whose backs are capped with hydrogen and face each other across a gap.", "check_against_measurements": {"summary": "Barriers for holes were compared with 18 photoemission values from three groups, mostly of simple oxides on GaN. A change of insulator within one group's values was 0.63 eV off, against 1.03 eV for predicting no change, but among the metal oxides alone it was hardly better than predicting no change. Barriers for electrons failed the same check (1.6 eV off, no better than no change), and oxynitrides, the interface's own dipole and the other properties are unchecked.", "properties": {"barrier for holes": {"bar": "missed, with an error in a change of 0.63 eV, where 0.5 was allowed and predicting no change gives 1.03", "least_change_taken_as_resolved": "0.65 eV"}}, "failed": {"barrier for electrons": "an error in a change of 1.63 eV, against a bar of 0.50 and 1.60 for predicting no change"}}, "known_limit": "Against 12 measured cases on GaN and SiC, ten of this method's conduction edges were within about 0.8 eV, as often high as low. MgO's was about 3 eV too low, and that of an oxide of Al and Ti 1.5 eV too high. So a change in the barrier for electrons between insulators was no better than predicting none.", "caveats": ["By our own rule, a cell is partly crystallised if its cations' strongest Bragg peak is over half a perfect crystal's. Glassy ones have 0.15 to 0.4 of it, and some lie between.", "The hybrid's gaps of these glasses can miss those of real films by about 2 eV either way. Silica's is 9.9 eV against a measured 8.9 (Afanas'ev and Stesmans, 2000), and MgO's barriers on GaN are 2.3 eV for holes and 0.1 for electrons, against a measured 1.2 and 2.8 (Supardan and colleagues, 2019)."], "quench_ps": 13.8, "partly_crystallised": false, "strongest_bragg_peak_of_the_cations": 0.169, "barriers_ev": {"electrons": 2.11, "holes": 2.503}, "r2scan_gap_at_one_k_point_ev": 1.913, "largest_force_left_ev_angstrom": 0.58, "structure_from_learned_potential": {"lattice_angstrom": [[9.228, 5.328, 0.0], [-9.228, 5.328, 0.0], [0.0, 0.0, 44.003]], "sites_fractional": [["Si", 0.9968, 0.501, 0.6209], ["Si", 0.1714, 0.8344, 0.6193], ["Si", 0.0008, 0.9932, 0.6229], ["Si", 0.1645, 0.3329, 0.6225], ["Si", 0.3293, 0.6705, 0.6237], ["Si", 0.3375, 0.1704, 0.6252], ["Si", 0.5084, 0.5025, 0.6237], ["Si", 0.6656, 0.8331, 0.6239], ["Si", 0.5046, 0.0047, 0.6236], ["Si", 0.6739, 0.3369, 0.6216], ["Si", 0.8364, 0.6719, 0.6204], ["Si", 0.8414, 0.1703, 0.6234], ["C", 0.165, 0.6644, 0.6069], ["C", 0.3375, 0.005, 0.6087], ["C", 0.1674, 0.1655, 0.6101], ["C", 0.3354, 0.502, 0.6112], ["C", 0.4993, 0.8339, 0.6094], ["C", 0.5033, 0.3327, 0.6091], ["C", 0.6692, 0.6708, 0.6079], ["C", 0.8358, 0.0006, 0.61], ["C", 0.6741, 0.1695, 0.6089], ["C", 0.8337, 0.504, 0.607], ["C", 0.004, 0.8342, 0.6066], ["C", 0.0011, 0.3358, 0.6078], ["Si", 0.1664, 0.6658, 0.5647], ["Si", 0.3346, 0.0019, 0.5657], ["Si", 0.167, 0.1661, 0.5662], ["Si", 0.3338, 0.5007, 0.5666], ["Si", 0.4997, 0.8332, 0.5661], ["Si", 0.5002, 0.3327, 0.566], ["Si", 0.6667, 0.6674, 0.5654], ["Si", 0.8335, 0.0001, 0.5661], ["Si", 0.6681, 0.1669, 0.5657], ["Si", 0.833, 0.5007, 0.5647], ["Si", 0.0005, 0.8337, 0.5645], ["Si", 0.9998, 0.3334, 0.5651], ["C", 0.1667, 0.5, 0.5514], ["C", 0.3333, 0.8333, 0.5514], ["C", 0.1667, 1.0, 0.5514], ["C", 0.3333, 0.3333, 0.5514], ["C", 0.5, 0.6667, 0.5514], ["C", 0.5, 0.1667, 0.5514], ["C", 0.6667, 0.5, 0.5514], ["C", 0.8333, 0.8333, 0.5514], ["C", 0.6667, 1.0, 0.5514], ["C", 0.8333, 0.3333, 0.5514], ["C", 0.0, 0.6667, 0.5514], ["C", 0.0, 0.1667, 0.5514], ["Si", 0.1667, 0.5, 0.5083], ["Si", 0.3333, 0.8333, 0.5083], ["Si", 0.1667, 1.0, 0.5083], ["Si", 0.3333, 0.3333, 0.5083], ["Si", 0.5, 0.6667, 0.5083], ["Si", 0.5, 0.1667, 0.5083], ["Si", 0.6667, 0.5, 0.5083], ["Si", 0.8333, 0.8333, 0.5083], ["Si", 0.6667, 1.0, 0.5083], ["Si", 0.8333, 0.3333, 0.5083], ["Si", 0.0, 0.6667, 0.5083], ["Si", 0.0, 0.1667, 0.5083], ["C", 0.1667, 0.6667, 0.494], ["C", 0.3333, 0.0, 0.494], ["C", 0.1667, 0.1667, 0.494], ["C", 0.3333, 0.5, 0.494], ["C", 0.5, 0.8333, 0.494], ["C", 0.5, 0.3333, 0.494], ["C", 0.6667, 0.6667, 0.494], ["C", 0.8333, 0.0, 0.494], ["C", 0.6667, 0.1667, 0.494], ["C", 0.8333, 0.5, 0.494], ["C", 0.0, 0.8333, 0.494], ["C", 0.0, 0.3333, 0.494], ["Si", 0.1667, 0.6667, 0.4511], ["Si", 0.3333, 0.0, 0.4511], ["Si", 0.1667, 0.1667, 0.4511], ["Si", 0.3333, 0.5, 0.4511], ["Si", 0.5, 0.8333, 0.4511], ["Si", 0.5, 0.3333, 0.4511], ["Si", 0.6667, 0.6667, 0.4511], ["Si", 0.8333, 0.0, 0.4511], ["Si", 0.6667, 0.1667, 0.4511], ["Si", 0.8333, 0.5, 0.4511], ["Si", 0.0, 0.8333, 0.4511], ["Si", 0.0, 0.3333, 0.4511], ["C", 1.0, 0.5, 0.4369], ["C", 0.1667, 0.8333, 0.4369], ["C", 0.0, 0.0, 0.4369], ["C", 0.1667, 0.3333, 0.4369], ["C", 0.3333, 0.6667, 0.4369], ["C", 0.3333, 0.1667, 0.4369], ["C", 0.5, 0.5, 0.4369], ["C", 0.6667, 0.8333, 0.4369], ["C", 0.5, 1.0, 0.4369], ["C", 0.6667, 0.3333, 0.4369], ["C", 0.8333, 0.6667, 0.4369], ["C", 0.8333, 0.1667, 0.4369], ["Si", 1.0, 0.5, 0.3939], ["Si", 0.1667, 0.8333, 0.3939], ["Si", 0.0, 0.0, 0.3939], ["Si", 0.1667, 0.3333, 0.3939], ["Si", 0.3333, 0.6667, 0.3939], ["Si", 0.3333, 0.1667, 0.3939], ["Si", 0.5, 0.5, 0.3939], ["Si", 0.6667, 0.8333, 0.3939], ["Si", 0.5, 1.0, 0.3939], ["Si", 0.6667, 0.3333, 0.3939], ["Si", 0.8333, 0.6667, 0.3939], ["Si", 0.8333, 0.1667, 0.3939], ["C", 0.1667, 0.6667, 0.3796], ["C", 0.3333, 0.0, 0.3796], ["C", 0.1667, 0.1667, 0.3796], ["C", 0.3333, 0.5, 0.3796], ["C", 0.5, 0.8333, 0.3796], ["C", 0.5, 0.3333, 0.3796], ["C", 0.6667, 0.6667, 0.3796], ["C", 0.8333, 0.0, 0.3796], ["C", 0.6667, 0.1667, 0.3796], ["C", 0.8333, 0.5, 0.3796], ["C", 0.0, 0.8333, 0.3796], ["C", 0.0, 0.3333, 0.3796], ["H", 0.1667, 0.6667, 0.3553], ["H", 0.3333, 0.0, 0.3553], ["H", 0.1667, 0.1667, 0.3553], ["H", 0.3333, 0.5, 0.3553], ["H", 0.5, 0.8333, 0.3553], ["H", 0.5, 0.3333, 0.3553], ["H", 0.6667, 0.6667, 0.3553], ["H", 0.8333, 0.0, 0.3553], ["H", 0.6667, 0.1667, 0.3553], ["H", 0.8333, 0.5, 0.3553], ["H", 0.0, 0.8333, 0.3553], ["H", 0.0, 0.3333, 0.3553], ["Si", 0.9944, 0.5078, 0.0006], ["Si", 0.1637, 0.8351, 0.0027], ["Si", 0.0017, 0.0055, 0.9992], ["Si", 0.1691, 0.3413, 0.998], ["Si", 0.3278, 0.6634, 0.9979], ["Si", 0.333, 0.1659, 0.9987], ["Si", 0.5003, 0.4979, 0.0002], ["Si", 0.6644, 0.8343, 0.9987], ["Si", 0.4918, 0.9943, 0.9976], ["Si", 0.6628, 0.3321, 0.9994], ["Si", 0.8325, 0.6691, 0.0013], ["Si", 0.8283, 0.1682, 0.9991], ["C", 0.1656, 0.6676, 0.0147], ["C", 0.3308, 0.0, 0.0144], ["C", 0.167, 0.1724, 0.013], ["C", 0.3335, 0.5024, 0.0137], ["C", 0.4952, 0.8303, 0.0129], ["C", 0.4976, 0.3314, 0.0146], ["C", 0.6659, 0.6681, 0.0139], ["C", 0.8328, 0.0028, 0.013], ["C", 0.6608, 0.1633, 0.0133], ["C", 0.828, 0.5003, 0.0154], ["C", 0.9979, 0.8376, 0.015], ["C", 0.9982, 0.3379, 0.0119], ["Si", 0.1672, 0.6667, 0.0574], ["Si", 0.3335, 0.0004, 0.0571], ["Si", 0.1671, 0.1682, 0.0565], ["Si", 0.3334, 0.5005, 0.0568], ["Si", 0.4987, 0.8325, 0.0563], ["Si", 0.4995, 0.3328, 0.057], ["Si", 0.6665, 0.6668, 0.057], ["Si", 0.8332, 0.0005, 0.0566], ["Si", 0.6651, 0.1655, 0.0565], ["Si", 0.832, 0.4997, 0.0576], ["Si", 0.9995, 0.8345, 0.0577], ["Si", 0.9998, 0.3341, 0.0563], ["C", 0.1667, 0.5, 0.0714], ["C", 0.3333, 0.8333, 0.0714], ["C", 0.1667, 1.0, 0.0714], ["C", 0.3333, 0.3333, 0.0714], ["C", 0.5, 0.6667, 0.0714], ["C", 0.5, 0.1667, 0.0714], ["C", 0.6667, 0.5, 0.0714], ["C", 0.8333, 0.8333, 0.0714], ["C", 0.6667, 1.0, 0.0714], ["C", 0.8333, 0.3333, 0.0714], ["C", 0.0, 0.6667, 0.0714], ["C", 0.0, 0.1667, 0.0714], ["Si", 0.1667, 0.5, 0.1144], ["Si", 0.3333, 0.8333, 0.1144], ["Si", 0.1667, 1.0, 0.1144], ["Si", 0.3333, 0.3333, 0.1144], ["Si", 0.5, 0.6667, 0.1144], ["Si", 0.5, 0.1667, 0.1144], ["Si", 0.6667, 0.5, 0.1144], ["Si", 0.8333, 0.8333, 0.1144], ["Si", 0.6667, 1.0, 0.1144], ["Si", 0.8333, 0.3333, 0.1144], ["Si", 0.0, 0.6667, 0.1144], ["Si", 0.0, 0.1667, 0.1144], ["C", 0.1667, 0.6667, 0.1288], ["C", 0.3333, 0.0, 0.1288], ["C", 0.1667, 0.1667, 0.1288], ["C", 0.3333, 0.5, 0.1288], ["C", 0.5, 0.8333, 0.1288], ["C", 0.5, 0.3333, 0.1288], ["C", 0.6667, 0.6667, 0.1288], ["C", 0.8333, 0.0, 0.1288], ["C", 0.6667, 0.1667, 0.1288], ["C", 0.8333, 0.5, 0.1288], ["C", 0.0, 0.8333, 0.1288], ["C", 0.0, 0.3333, 0.1288], ["Si", 0.1667, 0.6667, 0.1717], ["Si", 0.3333, 0.0, 0.1717], ["Si", 0.1667, 0.1667, 0.1717], ["Si", 0.3333, 0.5, 0.1717], ["Si", 0.5, 0.8333, 0.1717], ["Si", 0.5, 0.3333, 0.1717], ["Si", 0.6667, 0.6667, 0.1717], ["Si", 0.8333, 0.0, 0.1717], ["Si", 0.6667, 0.1667, 0.1717], ["Si", 0.8333, 0.5, 0.1717], ["Si", 0.0, 0.8333, 0.1717], ["Si", 0.0, 0.3333, 0.1717], ["C", 1.0, 0.5, 0.1858], ["C", 0.1667, 0.8333, 0.1858], ["C", 0.0, 0.0, 0.1858], ["C", 0.1667, 0.3333, 0.1858], ["C", 0.3333, 0.6667, 0.1858], ["C", 0.3333, 0.1667, 0.1858], ["C", 0.5, 0.5, 0.1858], ["C", 0.6667, 0.8333, 0.1858], ["C", 0.5, 1.0, 0.1858], ["C", 0.6667, 0.3333, 0.1858], ["C", 0.8333, 0.6667, 0.1858], ["C", 0.8333, 0.1667, 0.1858], ["Si", 1.0, 0.5, 0.2289], ["Si", 0.1667, 0.8333, 0.2289], ["Si", 0.0, 0.0, 0.2289], ["Si", 0.1667, 0.3333, 0.2289], ["Si", 0.3333, 0.6667, 0.2289], ["Si", 0.3333, 0.1667, 0.2289], ["Si", 0.5, 0.5, 0.2289], ["Si", 0.6667, 0.8333, 0.2289], ["Si", 0.5, 1.0, 0.2289], ["Si", 0.6667, 0.3333, 0.2289], ["Si", 0.8333, 0.6667, 0.2289], ["Si", 0.8333, 0.1667, 0.2289], ["C", 0.1667, 0.6667, 0.2432], ["C", 0.3333, 0.0, 0.2432], ["C", 0.1667, 0.1667, 0.2432], ["C", 0.3333, 0.5, 0.2432], ["C", 0.5, 0.8333, 0.2432], ["C", 0.5, 0.3333, 0.2432], ["C", 0.6667, 0.6667, 0.2432], ["C", 0.8333, 0.0, 0.2432], ["C", 0.6667, 0.1667, 0.2432], ["C", 0.8333, 0.5, 0.2432], ["C", 0.0, 0.8333, 0.2432], ["C", 0.0, 0.3333, 0.2432], ["H", 0.1667, 0.6667, 0.2675], ["H", 0.3333, 0.0, 0.2675], ["H", 0.1667, 0.1667, 0.2675], ["H", 0.3333, 0.5, 0.2675], ["H", 0.5, 0.8333, 0.2675], ["H", 0.5, 0.3333, 0.2675], ["H", 0.6667, 0.6667, 0.2675], ["H", 0.8333, 0.0, 0.2675], ["H", 0.6667, 0.1667, 0.2675], ["H", 0.8333, 0.5, 0.2675], ["H", 0.0, 0.8333, 0.2675], ["H", 0.0, 0.3333, 0.2675], ["B", 0.0191, 0.0749, 0.9345], ["Y", 0.8692, 0.4831, 0.7702], ["O", 0.6631, 0.8318, 0.9622], ["Y", 0.4412, 0.1358, 0.7624], ["O", 0.4865, 0.9963, 0.7987], ["O", 0.6056, 0.4482, 0.8507], ["O", 0.299, 0.685, 0.6605], ["O", 0.8928, 0.0643, 0.9242], ["Y", 0.636, 0.5028, 0.7008], ["Y", 0.3996, 0.3507, 0.8193], ["O", 0.4942, 0.222, 0.7065], ["O", 0.0333, 0.2604, 0.7069], ["O", 0.7877, 0.7647, 0.8161], ["O", 0.0419, 0.8834, 0.8233], ["O", 0.8756, 0.0211, 0.8032], ["O", 0.6677, 0.8356, 0.6605], ["B", 0.2285, 0.4981, 0.9397], ["O", 0.3178, 0.6104, 0.7375], ["O", 0.0438, 0.2125, 0.758], ["O", 0.7065, 0.0991, 0.9127], ["B", 0.1713, 0.8072, 0.762], ["O", 0.955, 0.4819, 0.883], ["O", 0.2015, 0.5869, 0.836], ["Y", 0.5572, 0.663, 0.9302], ["Y", 0.3475, 0.3116, 0.9291], ["O", 0.3174, 0.2465, 0.7712], ["O", 0.335, 0.5103, 0.9186], ["O", 0.4769, 0.0312, 0.8961], ["O", 0.8961, 0.6172, 0.8136], ["O", 0.1296, 0.1308, 0.914], ["B", 0.2701, 0.6825, 0.8588], ["O", 0.8296, 0.452, 0.7044], ["Y", 0.728, 0.1043, 0.786], ["O", 0.9927, 0.9533, 0.66], ["Y", 0.0812, 0.0454, 0.7842], ["B", 0.9533, 0.8198, 0.6725], ["O", 0.6684, 0.3373, 0.9628], ["O", 0.6375, 0.1455, 0.8379], ["O", 0.3466, 0.5037, 0.7948], ["O", 0.1668, 0.714, 0.7019], ["O", 0.742, 0.5971, 0.7505], ["B", 0.2153, 0.6085, 0.7546], ["O", 0.664, 0.284, 0.8948], ["O", 0.8727, 0.7678, 0.8954], ["O", 0.2104, 0.945, 0.7652], ["O", 0.3772, 0.3036, 0.8744], ["Y", 0.2686, 0.387, 0.7427], ["O", 0.4637, 0.9704, 0.9613], ["B", 0.6482, 0.8101, 0.6917], ["O", 0.3702, 0.346, 0.7043], ["Y", 0.7805, 0.4659, 0.9265], ["O", 0.6714, 0.2796, 0.7683], ["O", 0.1328, 0.3163, 0.6592], ["O", 0.6729, 0.7158, 0.7061], ["O", 0.1362, 0.8138, 0.9651], ["Y", 0.7888, 0.4, 0.8473], ["O", 0.0191, 0.0155, 0.962], ["O", 0.8951, 0.87, 0.755], ["B", 0.0099, 0.2537, 0.6762], ["Y", 0.1209, 0.0661, 0.8645], ["B", 0.5593, 0.9044, 0.7364], ["O", 0.9869, 0.5475, 0.9643], ["O", 0.8829, 0.9685, 0.8667], ["Y", 0.4303, 0.747, 0.8014], ["O", 0.7105, 0.3537, 0.6591], ["O", 0.9742, 0.4936, 0.6584], ["O", 0.8574, 0.6903, 0.658], ["O", 0.8202, 0.1754, 0.9618], ["O", 0.5052, 0.998, 0.7354], ["O", 0.4332, 0.1655, 0.8182], ["O", 0.5179, 0.0221, 0.6595], ["O", 0.0896, 0.4873, 0.7635], ["O", 0.5881, 0.8584, 0.7624], ["B", 0.3943, 0.2442, 0.6909], ["O", 0.3343, 0.1587, 0.9622], ["B", 0.7786, 0.8894, 0.815], ["Y", 0.3028, 0.8738, 0.9269], ["O", 0.8704, 0.1873, 0.6624], ["B", 0.608, 0.1455, 0.9037], ["B", 0.5239, 0.4071, 0.877], ["O", 0.0436, 0.7136, 0.7453], ["B", 0.0094, 0.7928, 0.9028], ["O", 0.5057, 0.4923, 0.9634], ["B", 0.2176, 0.7402, 0.6727], ["B", 0.8102, 0.8467, 0.8835], ["B", 0.0658, 0.7426, 0.7141], ["B", 0.0848, 0.536, 0.898], ["O", 0.2496, 0.7424, 0.7703], ["O", 0.3046, 0.6421, 0.9595], ["O", 0.8853, 0.3394, 0.8088], ["Y", 0.6444, 0.1358, 0.6978], ["O", 0.8145, 0.159, 0.7361], ["O", 0.0993, 0.4721, 0.9231], ["O", 0.6074, 0.8983, 0.7067], ["O", 0.0081, 0.6887, 0.9224], ["O", 0.1382, 0.8971, 0.8928], ["Y", 0.1084, 0.3904, 0.81], ["B", 0.8096, 0.7372, 0.7513], ["B", 0.5123, 0.0993, 0.8208], ["O", 0.6468, 0.8761, 0.8227], ["O", 0.8614, 0.6776, 0.9635], ["B", 0.8466, 0.4397, 0.6747], ["O", 0.2123, 0.6671, 0.888], ["O", 0.1607, 0.218, 0.8257], ["B", 0.9139, 0.7546, 0.8185], ["O", 0.5388, 0.5059, 0.6589], ["O", 0.1748, 0.8221, 0.6562], ["O", 0.4045, 0.7972, 0.8528], ["O", 0.3406, 0.1819, 0.6624], ["O", 0.5783, 0.4733, 0.9052], ["B", 0.0014, 0.6867, 0.9556], ["Y", 0.6242, 0.9547, 0.8673], ["B", 0.9554, 0.205, 0.7343], ["O", 0.1868, 0.3656, 0.9603], ["O", 0.997, 0.8058, 0.7008], ["O", 0.6653, 0.7908, 0.8889], ["B", 0.8056, 0.1116, 0.9347]]}, "structure_after_r2scan": {"lattice_angstrom": [[9.228, 5.328, 0.0], [-9.228, 5.328, 0.0], [0.0, 0.0, 44.003]], "sites_fractional": [["Si", 0.9976, 0.4992, 0.621], ["Si", 0.173, 0.8329, 0.6199], ["Si", 0.0018, 0.9911, 0.6234], ["Si", 0.1649, 0.3311, 0.623], ["Si", 0.3308, 0.6686, 0.6238], ["Si", 0.3379, 0.1685, 0.6252], ["Si", 0.5081, 0.502, 0.624], ["Si", 0.6675, 0.8306, 0.6237], ["Si", 0.5059, 0.003, 0.6241], ["Si", 0.6737, 0.3361, 0.6214], ["Si", 0.8368, 0.6696, 0.6204], ["Si", 0.8417, 0.1685, 0.6233], ["C", 0.1659, 0.6631, 0.6072], ["C", 0.3386, 0.0036, 0.609], ["C", 0.168, 0.1641, 0.6105], ["C", 0.3352, 0.5003, 0.6113], ["C", 0.5011, 0.8326, 0.6097], ["C", 0.5032, 0.3322, 0.6093], ["C", 0.6697, 0.6686, 0.6078], ["C", 0.8367, 0.9991, 0.6102], ["C", 0.6743, 0.1685, 0.6092], ["C", 0.8346, 0.5025, 0.607], ["C", 0.0052, 0.8326, 0.6069], ["C", 0.0019, 0.3343, 0.608], ["Si", 0.1663, 0.6655, 0.5649], ["Si", 0.3347, 0.0015, 0.5659], ["Si", 0.1669, 0.1656, 0.5663], ["Si", 0.3337, 0.5004, 0.5666], ["Si", 0.4999, 0.8328, 0.5663], ["Si", 0.5003, 0.3326, 0.566], ["Si", 0.6668, 0.6669, 0.5654], ["Si", 0.8339, 0.9999, 0.5662], ["Si", 0.6682, 0.1667, 0.5658], ["Si", 0.8333, 0.5006, 0.5647], ["Si", 0.0009, 0.8334, 0.5647], ["Si", 0.0, 0.3333, 0.5652], ["C", 0.1667, 0.5, 0.5514], ["C", 0.3333, 0.8333, 0.5514], ["C", 0.1667, 1.0, 0.5514], ["C", 0.3333, 0.3333, 0.5514], ["C", 0.5, 0.6667, 0.5514], ["C", 0.5, 0.1667, 0.5514], ["C", 0.6667, 0.5, 0.5514], ["C", 0.8333, 0.8333, 0.5514], ["C", 0.6667, 1.0, 0.5514], ["C", 0.8333, 0.3333, 0.5514], ["C", 0.0, 0.6667, 0.5514], ["C", 0.0, 0.1667, 0.5514], ["Si", 0.1667, 0.5, 0.5083], ["Si", 0.3333, 0.8333, 0.5083], ["Si", 0.1667, 1.0, 0.5083], ["Si", 0.3333, 0.3333, 0.5083], ["Si", 0.5, 0.6667, 0.5083], ["Si", 0.5, 0.1667, 0.5083], ["Si", 0.6667, 0.5, 0.5083], ["Si", 0.8333, 0.8333, 0.5083], ["Si", 0.6667, 1.0, 0.5083], ["Si", 0.8333, 0.3333, 0.5083], ["Si", 0.0, 0.6667, 0.5083], ["Si", 0.0, 0.1667, 0.5083], ["C", 0.1667, 0.6667, 0.494], ["C", 0.3333, 0.0, 0.494], ["C", 0.1667, 0.1667, 0.494], ["C", 0.3333, 0.5, 0.494], ["C", 0.5, 0.8333, 0.494], ["C", 0.5, 0.3333, 0.494], ["C", 0.6667, 0.6667, 0.494], ["C", 0.8333, 0.0, 0.494], ["C", 0.6667, 0.1667, 0.494], ["C", 0.8333, 0.5, 0.494], ["C", 0.0, 0.8333, 0.494], ["C", 0.0, 0.3333, 0.494], ["Si", 0.1667, 0.6667, 0.4511], ["Si", 0.3333, 0.0, 0.4511], ["Si", 0.1667, 0.1667, 0.4511], ["Si", 0.3333, 0.5, 0.4511], ["Si", 0.5, 0.8333, 0.4511], ["Si", 0.5, 0.3333, 0.4511], ["Si", 0.6667, 0.6667, 0.4511], ["Si", 0.8333, 0.0, 0.4511], ["Si", 0.6667, 0.1667, 0.4511], ["Si", 0.8333, 0.5, 0.4511], ["Si", 0.0, 0.8333, 0.4511], ["Si", 0.0, 0.3333, 0.4511], ["C", 1.0, 0.5, 0.4369], ["C", 0.1667, 0.8333, 0.4369], ["C", 0.0, 0.0, 0.4369], ["C", 0.1667, 0.3333, 0.4369], ["C", 0.3333, 0.6667, 0.4369], ["C", 0.3333, 0.1667, 0.4369], ["C", 0.5, 0.5, 0.4369], ["C", 0.6667, 0.8333, 0.4369], ["C", 0.5, 1.0, 0.4369], ["C", 0.6667, 0.3333, 0.4369], ["C", 0.8333, 0.6667, 0.4369], ["C", 0.8333, 0.1667, 0.4369], ["Si", 1.0, 0.5, 0.3939], ["Si", 0.1667, 0.8333, 0.3939], ["Si", 0.0, 0.0, 0.3939], ["Si", 0.1667, 0.3333, 0.3939], ["Si", 0.3333, 0.6667, 0.3939], ["Si", 0.3333, 0.1667, 0.3939], ["Si", 0.5, 0.5, 0.3939], ["Si", 0.6667, 0.8333, 0.3939], ["Si", 0.5, 1.0, 0.3939], ["Si", 0.6667, 0.3333, 0.3939], ["Si", 0.8333, 0.6667, 0.3939], ["Si", 0.8333, 0.1667, 0.3939], ["C", 0.1667, 0.6667, 0.3796], ["C", 0.3333, 0.0, 0.3796], ["C", 0.1667, 0.1667, 0.3796], ["C", 0.3333, 0.5, 0.3796], ["C", 0.5, 0.8333, 0.3796], ["C", 0.5, 0.3333, 0.3796], ["C", 0.6667, 0.6667, 0.3796], ["C", 0.8333, 0.0, 0.3796], ["C", 0.6667, 0.1667, 0.3796], ["C", 0.8333, 0.5, 0.3796], ["C", 0.0, 0.8333, 0.3796], ["C", 0.0, 0.3333, 0.3796], ["H", 0.1667, 0.6667, 0.3553], ["H", 0.3333, 0.0, 0.3553], ["H", 0.1667, 0.1667, 0.3553], ["H", 0.3333, 0.5, 0.3553], ["H", 0.5, 0.8333, 0.3553], ["H", 0.5, 0.3333, 0.3553], ["H", 0.6667, 0.6667, 0.3553], ["H", 0.8333, 0.0, 0.3553], ["H", 0.6667, 0.1667, 0.3553], ["H", 0.8333, 0.5, 0.3553], ["H", 0.0, 0.8333, 0.3553], ["H", 0.0, 0.3333, 0.3553], ["Si", 0.9932, 0.5035, 0.0013], ["Si", 0.1605, 0.8319, 0.0025], ["Si", 0.0008, 0.0043, 0.9996], ["Si", 0.1717, 0.3409, 0.9983], ["Si", 0.3264, 0.6627, 0.9991], ["Si", 0.3323, 0.1657, 0.9995], ["Si", 0.5015, 0.4977, 0.0009], ["Si", 0.6632, 0.8318, 0.9989], ["Si", 0.4889, 0.9922, 0.998], ["Si", 0.6611, 0.3296, 0.0004], ["Si", 0.8307, 0.6658, 0.0017], ["Si", 0.8262, 0.1638, 0.9987], ["C", 0.1637, 0.6659, 0.0151], ["C", 0.3282, 0.9978, 0.0144], ["C", 0.166, 0.171, 0.0133], ["C", 0.3343, 0.5022, 0.0142], ["C", 0.4952, 0.8296, 0.0131], ["C", 0.4971, 0.3307, 0.0152], ["C", 0.6659, 0.6675, 0.0144], ["C", 0.8315, 0.0005, 0.013], ["C", 0.6601, 0.1609, 0.0133], ["C", 0.8273, 0.498, 0.0158], ["C", 0.9963, 0.8357, 0.0149], ["C", 0.9975, 0.3344, 0.0113], ["Si", 0.1667, 0.6666, 0.0576], ["Si", 0.3328, 0.9998, 0.0571], ["Si", 0.1668, 0.1681, 0.0566], ["Si", 0.3337, 0.5005, 0.057], ["Si", 0.4989, 0.8324, 0.0564], ["Si", 0.4995, 0.3326, 0.0573], ["Si", 0.6666, 0.6668, 0.0572], ["Si", 0.8328, 0.0001, 0.0565], ["Si", 0.6649, 0.1648, 0.0565], ["Si", 0.8318, 0.4994, 0.0578], ["Si", 0.9992, 0.8342, 0.0576], ["Si", 0.9995, 0.3332, 0.0562], ["C", 0.1667, 0.5, 0.0714], ["C", 0.3333, 0.8333, 0.0714], ["C", 0.1667, 1.0, 0.0714], ["C", 0.3333, 0.3333, 0.0714], ["C", 0.5, 0.6667, 0.0714], ["C", 0.5, 0.1667, 0.0714], ["C", 0.6667, 0.5, 0.0714], ["C", 0.8333, 0.8333, 0.0714], ["C", 0.6667, 1.0, 0.0714], ["C", 0.8333, 0.3333, 0.0714], ["C", 0.0, 0.6667, 0.0714], ["C", 0.0, 0.1667, 0.0714], ["Si", 0.1667, 0.5, 0.1144], ["Si", 0.3333, 0.8333, 0.1144], ["Si", 0.1667, 1.0, 0.1144], ["Si", 0.3333, 0.3333, 0.1144], ["Si", 0.5, 0.6667, 0.1144], ["Si", 0.5, 0.1667, 0.1144], ["Si", 0.6667, 0.5, 0.1144], ["Si", 0.8333, 0.8333, 0.1144], ["Si", 0.6667, 1.0, 0.1144], ["Si", 0.8333, 0.3333, 0.1144], ["Si", 0.0, 0.6667, 0.1144], ["Si", 0.0, 0.1667, 0.1144], ["C", 0.1667, 0.6667, 0.1288], ["C", 0.3333, 0.0, 0.1288], ["C", 0.1667, 0.1667, 0.1288], ["C", 0.3333, 0.5, 0.1288], ["C", 0.5, 0.8333, 0.1288], ["C", 0.5, 0.3333, 0.1288], ["C", 0.6667, 0.6667, 0.1288], ["C", 0.8333, 0.0, 0.1288], ["C", 0.6667, 0.1667, 0.1288], ["C", 0.8333, 0.5, 0.1288], ["C", 0.0, 0.8333, 0.1288], ["C", 0.0, 0.3333, 0.1288], ["Si", 0.1667, 0.6667, 0.1717], ["Si", 0.3333, 0.0, 0.1717], ["Si", 0.1667, 0.1667, 0.1717], ["Si", 0.3333, 0.5, 0.1717], ["Si", 0.5, 0.8333, 0.1717], ["Si", 0.5, 0.3333, 0.1717], ["Si", 0.6667, 0.6667, 0.1717], ["Si", 0.8333, 0.0, 0.1717], ["Si", 0.6667, 0.1667, 0.1717], ["Si", 0.8333, 0.5, 0.1717], ["Si", 0.0, 0.8333, 0.1717], ["Si", 0.0, 0.3333, 0.1717], ["C", 1.0, 0.5, 0.1858], ["C", 0.1667, 0.8333, 0.1858], ["C", 0.0, 0.0, 0.1858], ["C", 0.1667, 0.3333, 0.1858], ["C", 0.3333, 0.6667, 0.1858], ["C", 0.3333, 0.1667, 0.1858], ["C", 0.5, 0.5, 0.1858], ["C", 0.6667, 0.8333, 0.1858], ["C", 0.5, 1.0, 0.1858], ["C", 0.6667, 0.3333, 0.1858], ["C", 0.8333, 0.6667, 0.1858], ["C", 0.8333, 0.1667, 0.1858], ["Si", 1.0, 0.5, 0.2289], ["Si", 0.1667, 0.8333, 0.2289], ["Si", 0.0, 0.0, 0.2289], ["Si", 0.1667, 0.3333, 0.2289], ["Si", 0.3333, 0.6667, 0.2289], ["Si", 0.3333, 0.1667, 0.2289], ["Si", 0.5, 0.5, 0.2289], ["Si", 0.6667, 0.8333, 0.2289], ["Si", 0.5, 1.0, 0.2289], ["Si", 0.6667, 0.3333, 0.2289], ["Si", 0.8333, 0.6667, 0.2289], ["Si", 0.8333, 0.1667, 0.2289], ["C", 0.1667, 0.6667, 0.2432], ["C", 0.3333, 0.0, 0.2432], ["C", 0.1667, 0.1667, 0.2432], ["C", 0.3333, 0.5, 0.2432], ["C", 0.5, 0.8333, 0.2432], ["C", 0.5, 0.3333, 0.2432], ["C", 0.6667, 0.6667, 0.2432], ["C", 0.8333, 0.0, 0.2432], ["C", 0.6667, 0.1667, 0.2432], ["C", 0.8333, 0.5, 0.2432], ["C", 0.0, 0.8333, 0.2432], ["C", 0.0, 0.3333, 0.2432], ["H", 0.1667, 0.6667, 0.2675], ["H", 0.3333, 0.0, 0.2675], ["H", 0.1667, 0.1667, 0.2675], ["H", 0.3333, 0.5, 0.2675], ["H", 0.5, 0.8333, 0.2675], ["H", 0.5, 0.3333, 0.2675], ["H", 0.6667, 0.6667, 0.2675], ["H", 0.8333, 0.0, 0.2675], ["H", 0.6667, 0.1667, 0.2675], ["H", 0.8333, 0.5, 0.2675], ["H", 0.0, 0.8333, 0.2675], ["H", 0.0, 0.3333, 0.2675], ["B", 0.0212, 0.0732, 0.9346], ["Y", 0.856, 0.4545, 0.7682], ["O", 0.6642, 0.8266, 0.9621], ["Y", 0.4324, 0.1124, 0.7601], ["O", 0.4764, 0.9724, 0.7965], ["O", 0.604, 0.4113, 0.8507], ["O", 0.3019, 0.6808, 0.6608], ["O", 0.894, 0.0565, 0.9227], ["Y", 0.6363, 0.4918, 0.6994], ["Y", 0.4022, 0.3277, 0.818], ["O", 0.4936, 0.21, 0.7063], ["O", 0.0305, 0.2465, 0.7072], ["O", 0.773, 0.735, 0.8155], ["O", 0.0277, 0.8292, 0.8126], ["O", 0.8702, 0.9956, 0.8028], ["O", 0.6751, 0.8261, 0.6603], ["B", 0.2503, 0.5107, 0.9407], ["O", 0.3262, 0.6058, 0.7445], ["O", 0.0432, 0.1967, 0.7583], ["O", 0.6762, 0.044, 0.9155], ["B", 0.1559, 0.7844, 0.762], ["O", 0.948, 0.4494, 0.8852], ["O", 0.1561, 0.5273, 0.8375], ["Y", 0.6153, 0.6632, 0.9296], ["Y", 0.3575, 0.3197, 0.931], ["O", 0.3191, 0.2309, 0.7701], ["O", 0.3707, 0.539, 0.9216], ["O", 0.4581, 0.9951, 0.8956], ["O", 0.8631, 0.5691, 0.8115], ["O", 0.1372, 0.1359, 0.9155], ["B", 0.2423, 0.6412, 0.8552], ["O", 0.8272, 0.4311, 0.7047], ["Y", 0.7205, 0.0833, 0.7877], ["O", 0.9945, 0.9491, 0.6605], ["Y", 0.0733, 0.0167, 0.7837], ["B", 0.9565, 0.8149, 0.6725], ["O", 0.665, 0.3286, 0.9639], ["O", 0.6184, 0.115, 0.8369], ["O", 0.3399, 0.4772, 0.7955], ["O", 0.1708, 0.7075, 0.7024], ["O", 0.7347, 0.5826, 0.7468], ["B", 0.2047, 0.5897, 0.757], ["O", 0.6598, 0.2434, 0.8963], ["O", 0.8665, 0.7633, 0.9006], ["O", 0.2057, 0.9257, 0.7607], ["O", 0.3795, 0.2908, 0.8762], ["Y", 0.2687, 0.3723, 0.7436], ["O", 0.4543, 0.9628, 0.9619], ["B", 0.6689, 0.8112, 0.6913], ["O", 0.3762, 0.3403, 0.7047], ["Y", 0.7887, 0.4278, 0.9268], ["O", 0.6527, 0.262, 0.7714], ["O", 0.1328, 0.3136, 0.6598], ["O", 0.6959, 0.7196, 0.707], ["O", 0.1276, 0.8031, 0.9649], ["Y", 0.7887, 0.3694, 0.8465], ["O", 0.0169, 0.0139, 0.9623], ["O", 0.8833, 0.8533, 0.7525], ["B", 0.0095, 0.2476, 0.6765], ["Y", 0.1538, 0.0722, 0.8686], ["B", 0.5777, 0.9028, 0.7349], ["O", 0.9815, 0.5358, 0.9647], ["O", 0.9185, 0.9555, 0.8649], ["Y", 0.432, 0.7241, 0.7949], ["O", 0.709, 0.3547, 0.6593], ["O", 0.9746, 0.4896, 0.6588], ["O", 0.8578, 0.6851, 0.6582], ["O", 0.8151, 0.1603, 0.9609], ["O", 0.5163, 0.9891, 0.7341], ["O", 0.4003, 0.1202, 0.8199], ["O", 0.5219, 0.0181, 0.66], ["O", 0.0811, 0.4619, 0.7615], ["O", 0.6019, 0.8502, 0.7603], ["B", 0.3955, 0.2356, 0.6909], ["O", 0.3358, 0.1646, 0.9632], ["B", 0.7706, 0.8635, 0.8141], ["Y", 0.296, 0.8372, 0.9293], ["O", 0.8699, 0.1843, 0.6628], ["B", 0.5929, 0.1039, 0.9048], ["B", 0.529, 0.3836, 0.8775], ["O", 0.0321, 0.6907, 0.7445], ["B", 0.0025, 0.7789, 0.9046], ["O", 0.5157, 0.4948, 0.9643], ["B", 0.221, 0.7362, 0.673], ["B", 0.8252, 0.848, 0.8825], ["B", 0.0654, 0.7319, 0.7141], ["B", 0.0854, 0.5175, 0.8976], ["O", 0.225, 0.7155, 0.7739], ["O", 0.2942, 0.6426, 0.961], ["O", 0.876, 0.3043, 0.8076], ["Y", 0.6531, 0.136, 0.6973], ["O", 0.8189, 0.1677, 0.7385], ["O", 0.1168, 0.4693, 0.9231], ["O", 0.6353, 0.9052, 0.7059], ["O", 0.9995, 0.6687, 0.9224], ["O", 0.1316, 0.8822, 0.8949], ["Y", 0.0979, 0.3496, 0.8089], ["B", 0.7934, 0.7253, 0.7442], ["B", 0.4927, 0.0686, 0.8195], ["O", 0.6392, 0.8545, 0.8213], ["O", 0.8544, 0.6682, 0.9636], ["B", 0.8467, 0.4322, 0.6746], ["O", 0.2022, 0.648, 0.8851], ["O", 0.1655, 0.1927, 0.8254], ["B", 0.8931, 0.7131, 0.8135], ["O", 0.535, 0.5078, 0.6595], ["O", 0.1793, 0.8198, 0.6569], ["O", 0.3746, 0.7487, 0.8452], ["O", 0.3413, 0.1766, 0.6625], ["O", 0.5917, 0.4521, 0.9049], ["B", 0.9921, 0.6731, 0.9555], ["Y", 0.579, 0.9106, 0.8652], ["B", 0.956, 0.1987, 0.7354], ["O", 0.2039, 0.3717, 0.9609], ["O", 0.0016, 0.7986, 0.7004], ["O", 0.679, 0.7981, 0.8856], ["B", 0.7931, 0.0829, 0.9348]]}, "definitions": "The barrier for holes is the channel's valence edge less the insulator's, and that for electrons is the insulator's conduction edge less the channel's. By our own rule, the glass's valence edge passes over one filled level for every 20 anions, which in oxides usually puts it 0.2 to 0.7 eV under the highest, and with nitrogen can put it further. Its conduction edge passes over up to as many empty levels that are spread over fewer than ten atoms.", "run_times": ["r²SCAN and HSE06 on the channel's crystal (8 atoms): 8 s on 16 vCPUs (Intel Xeon).", "melt, quench and vibrations of the glass with PET-MAD, 6 runs (120 atoms): 2,183 to 2,695 s each on 4 vCPUs (AMD EPYC).", "r²SCAN relaxation of the glass in the DFT code, 6 runs (120 atoms): 312 to 987 s each on 16 vCPUs (Intel Xeon).", "levels of the glass in the DFT code, once with HSE06 and twice with dielectric-dependent PBE0, 6 runs (120 atoms): 339 to 738 s each on 16 vCPUs (Intel Xeon).", "melt and quench of the insulator on the channel with PET-MAD, 10 runs (285 atoms): 824 to 1,957 s each on 16 vCPUs (AMD EPYC, Intel Xeon).", "r²SCAN relaxation of the stack in the DFT code, 10 runs (381 atoms): 216 to 492 s each on 16 vCPUs (Intel Xeon)."]}